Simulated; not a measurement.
{"series": "A free film of a compound in the phase polar orthorhombic (Pca2₁) with (100) faces, 6 layers of cations thick, at its crystal's own lattice, with 2 × (HCl taken up) on each face of the cell", "what_changes": "the compound", "about": "These values are gathered from the members' own records, and the series may have further members that aren't given here. A pair of members is compared in the methods that have both. The methods disagree on it if two put it in opposite orders, each by more than any stated margin, and it's otherwise too close to tell if one is within that margin. Signs are counted likewise. A percentage is null where the mean size is within the margin. Agreement between methods doesn't show that they're right.", "quantities": [{"quantity": "the mean surface energy of its two faces, against free HCl at 0 K, in J/m²", "methods_and_checks": ["Single points, in VASP unless another code is named, on r²SCAN+rVV10 structures that the learned potential PET-MAD searched, at 0 K with static nuclei. One-shot HSE06 is HSE06's energy and levels on r²SCAN+rVV10's orbitals, without self-consistency. It hasn't been checked against measurements. A search with twice the effort, from another seed, found a lower form, by over 0.02 J/m², in 3 of 34 films with an ending or moved ions that keep their phase. The largest gain was 0.09 J/m², or 8% of their mean surface energy. The records give the forms so found, but a film with no such start may have missed as much."], "members": [{"member": "HfO2", "note": "The bare film that its change counts from is only metastable, 0.06 J/m² over one that has left the phase, in r²SCAN+rVV10.", "r²SCAN+rVV10": 0.018, "r²SCAN": 0.037, "PBEsol": -0.033, "LDA": -0.344, "one-shot HSE06": 0.088, "HSE06": 0.081}, {"member": "ZrO2", "note": "The bare film that its change counts from is only metastable, 0.03 J/m² over one that has left the phase, in r²SCAN+rVV10.", "r²SCAN+rVV10": -0.094, "r²SCAN": -0.07, "PBEsol": -0.122, "LDA": -0.419, "one-shot HSE06": -0.009, "HSE06": -0.013}, {"member": "Hf0.5Zr0.5O2", "note": "The bare film that its change counts from is only metastable, 0.04 J/m² over one that has left the phase, in r²SCAN+rVV10.", "r²SCAN+rVV10": -0.038, "r²SCAN": -0.017, "PBEsol": -0.078, "LDA": -0.384, "one-shot HSE06": 0.039, "HSE06": 0.033}], "agreement": {"margin": 0.02, "all methods": {"on_each_member's_sign": {"agree": 0, "disagree": 2, "too_close_to_tell": 1}, "on_each_pair's_order": {"agree": 3, "disagree": 0}}, "r²SCAN against r²SCAN+rVV10": {"on_each_member's_sign": {"agree": 1, "disagree": 0, "too_close_to_tell": 2}, "on_each_pair's_order": {"agree": 3, "disagree": 0}, "mean_difference": 0.0213, "mean_absolute_difference_as_percent_of_the_mean_size": 42.7, "mean_absolute_difference_in_changes_between_members_as_percent_of_their_mean_size": 4.5}, "PBEsol against r²SCAN+rVV10": {"on_each_member's_sign": {"agree": 2, "disagree": 0, "too_close_to_tell": 1}, "on_each_pair's_order": {"agree": 3, "disagree": 0}, "mean_difference": -0.0397, "mean_absolute_difference_as_percent_of_the_mean_size": 79.3, "mean_absolute_difference_in_changes_between_members_as_percent_of_their_mean_size": 20.5}, "LDA against r²SCAN+rVV10": {"on_each_member's_sign": {"agree": 2, "disagree": 0, "too_close_to_tell": 1}, "on_each_pair's_order": {"agree": 3, "disagree": 0}, "mean_difference": -0.344, "mean_absolute_difference_as_percent_of_the_mean_size": 688.7, "mean_absolute_difference_in_changes_between_members_as_percent_of_their_mean_size": 33.0}, "one-shot HSE06 against r²SCAN+rVV10": {"on_each_member's_sign": {"agree": 0, "disagree": 1, "too_close_to_tell": 2}, "on_each_pair's_order": {"agree": 3, "disagree": 0}, "mean_difference": 0.0773, "mean_absolute_difference_as_percent_of_the_mean_size": 154.7, "mean_absolute_difference_in_changes_between_members_as_percent_of_their_mean_size": 13.4}, "HSE06 against r²SCAN+rVV10": {"on_each_member's_sign": {"agree": 0, "disagree": 1, "too_close_to_tell": 2}, "on_each_pair's_order": {"agree": 3, "disagree": 0}, "mean_difference": 0.0717, "mean_absolute_difference_as_percent_of_the_mean_size": 143.3, "mean_absolute_difference_in_changes_between_members_as_percent_of_their_mean_size": 16.1}}}, {"quantity": "the film's energy over the compound's usual crystal, against free HCl at 0 K, in meV per cation", "methods_and_checks": ["Single points, in VASP unless another code is named, on r²SCAN+rVV10 structures that the learned potential PET-MAD searched, at 0 K with static nuclei. One-shot HSE06 is HSE06's energy and levels on r²SCAN+rVV10's orbitals, without self-consistency. It hasn't been checked against measurements. A search with twice the effort, from another seed, found a lower form, by over 0.02 J/m², in 3 of 34 films with an ending or moved ions that keep their phase. The largest gain was 0.09 J/m², or 8% of their mean surface energy. The records give the forms so found, but a film with no such start may have missed as much."], "members": [{"member": "HfO2", "note": "The bare film that its change counts from is only metastable, 0.06 J/m² over one that has left the phase, in r²SCAN+rVV10.", "r²SCAN+rVV10": 49.6, "r²SCAN": 71.3, "PBEsol": 51.2, "LDA": -41.8, "one-shot HSE06": 95.0, "HSE06": 93.6}, {"member": "ZrO2", "note": "The bare film that its change counts from is only metastable, 0.03 J/m² over one that has left the phase, in r²SCAN+rVV10.", "r²SCAN+rVV10": 9.5, "r²SCAN": 31.2, "PBEsol": 19.5, "LDA": -72.2, "one-shot HSE06": 59.9, "HSE06": 59.2}, {"member": "Hf0.5Zr0.5O2", "note": "The bare film that its change counts from is only metastable, 0.04 J/m² over one that has left the phase, in r²SCAN+rVV10.", "r²SCAN+rVV10": 28.5, "r²SCAN": 50.2, "PBEsol": 34.4, "LDA": -58.4, "one-shot HSE06": 76.5, "HSE06": 75.3}], "agreement": {"margin": 3.0, "all methods": {"on_each_member's_sign": {"agree": 0, "disagree": 3}, "on_each_pair's_order": {"agree": 3, "disagree": 0}}, "r²SCAN against r²SCAN+rVV10": {"on_each_member's_sign": {"agree": 3, "disagree": 0}, "on_each_pair's_order": {"agree": 3, "disagree": 0}, "mean_difference": 21.7, "mean_absolute_difference_as_percent_of_the_mean_size": 74.3, "mean_absolute_difference_in_changes_between_members_as_percent_of_their_mean_size": 0.0}, "PBEsol against r²SCAN+rVV10": {"on_each_member's_sign": {"agree": 3, "disagree": 0}, "on_each_pair's_order": {"agree": 3, "disagree": 0}, "mean_difference": 5.83, "mean_absolute_difference_as_percent_of_the_mean_size": 20.0, "mean_absolute_difference_in_changes_between_members_as_percent_of_their_mean_size": 20.9}, "LDA against r²SCAN+rVV10": {"on_each_member's_sign": {"agree": 0, "disagree": 3}, "on_each_pair's_order": {"agree": 3, "disagree": 0}, "mean_difference": -86.7, "mean_absolute_difference_as_percent_of_the_mean_size": 296.8, "mean_absolute_difference_in_changes_between_members_as_percent_of_their_mean_size": 24.2}, "one-shot HSE06 against r²SCAN+rVV10": {"on_each_member's_sign": {"agree": 3, "disagree": 0}, "on_each_pair's_order": {"agree": 3, "disagree": 0}, "mean_difference": 47.9, "mean_absolute_difference_as_percent_of_the_mean_size": 164.2, "mean_absolute_difference_in_changes_between_members_as_percent_of_their_mean_size": 12.5}, "HSE06 against r²SCAN+rVV10": {"on_each_member's_sign": {"agree": 3, "disagree": 0}, "on_each_pair's_order": {"agree": 3, "disagree": 0}, "mean_difference": 46.8, "mean_absolute_difference_as_percent_of_the_mean_size": 160.4, "mean_absolute_difference_in_changes_between_members_as_percent_of_their_mean_size": 14.2}}}, {"quantity": "the film's gap, in eV", "methods_and_checks": ["Single points, in VASP unless another code is named, on r²SCAN+rVV10 structures that the learned potential PET-MAD searched, at 0 K with static nuclei. One-shot HSE06 is HSE06's energy and levels on r²SCAN+rVV10's orbitals, without self-consistency. The crystals' ionisation energies in HSE06, one-shot or self-consistent, against 9 from photoemission on oxides and GaN: 7% off on average (our mark is 10%), and 3 are too large in size; the changes between them are 71% off (mark 50%), and 24 of 27 go the right way. This missed our marks. A search with twice the effort, from another seed, found a lower form, by over 0.02 J/m², in 3 of 34 films with an ending or moved ions that keep their phase. The largest gain was 0.09 J/m², or 8% of their mean surface energy. The records give the forms so found, but a film with no such start may have missed as much. With hydrogen on the faces, the levels depend on which of several nearly tied arrangements is lowest. In 33 of our first 94 watered films with several forms, those within 0.1 eV of each other differed by over 0.5 eV in the vacuum's step, and by up to 1.9 eV, or 30% of an ionisation energy. One-shot gaps are wider than self-consistent ones by 10% in TiO2, 32% in CeO2, and within 5% of them in our other compounds that had both."], "members": [{"member": "HfO2", "note": "The bare film that its change counts from is only metastable, 0.06 J/m² over one that has left the phase, in r²SCAN+rVV10.", "r²SCAN+rVV10": 4.08, "one-shot HSE06": 5.25, "HSE06": 5.1}, {"member": "ZrO2", "note": "The bare film that its change counts from is only metastable, 0.03 J/m² over one that has left the phase, in r²SCAN+rVV10.", "r²SCAN+rVV10": 3.57, "one-shot HSE06": 4.69, "HSE06": 4.55}, {"member": "Hf0.5Zr0.5O2", "note": "The bare film that its change counts from is only metastable, 0.04 J/m² over one that has left the phase, in r²SCAN+rVV10.", "r²SCAN+rVV10": 3.53, "one-shot HSE06": 4.66, "HSE06": 4.53}], "agreement": {"margin": 0.05, "all methods": {"on_each_member's_sign": {"agree": 3, "disagree": 0}, "on_each_pair's_order": {"agree": 2, "disagree": 0, "too_close_to_tell": 1}}, "one-shot HSE06 against r²SCAN+rVV10": {"on_each_member's_sign": {"agree": 3, "disagree": 0}, "on_each_pair's_order": {"agree": 2, "disagree": 0, "too_close_to_tell": 1}, "mean_difference": 1.14, "mean_absolute_difference_as_percent_of_the_mean_size": 30.6, "mean_absolute_difference_in_changes_between_members_as_percent_of_their_mean_size": 9.1}, "HSE06 against r²SCAN+rVV10": {"on_each_member's_sign": {"agree": 3, "disagree": 0}, "on_each_pair's_order": {"agree": 2, "disagree": 0, "too_close_to_tell": 1}, "mean_difference": 1.0, "mean_absolute_difference_as_percent_of_the_mean_size": 26.8, "mean_absolute_difference_in_changes_between_members_as_percent_of_their_mean_size": 7.3}}}, {"quantity": "the crystal's ionisation energy through the film's faces, as their mean, in eV", "methods_and_checks": ["Single points, in VASP unless another code is named, on r²SCAN+rVV10 structures that the learned potential PET-MAD searched, at 0 K with static nuclei. One-shot HSE06 is HSE06's energy and levels on r²SCAN+rVV10's orbitals, without self-consistency. The crystals' ionisation energies in HSE06, one-shot or self-consistent, against 9 from photoemission on oxides and GaN: 7% off on average (our mark is 10%), and 3 are too large in size; the changes between them are 71% off (mark 50%), and 24 of 27 go the right way. This missed our marks. A search with twice the effort, from another seed, found a lower form, by over 0.02 J/m², in 3 of 34 films with an ending or moved ions that keep their phase. The largest gain was 0.09 J/m², or 8% of their mean surface energy. The records give the forms so found, but a film with no such start may have missed as much. With hydrogen on the faces, the levels depend on which of several nearly tied arrangements is lowest. In 33 of our first 94 watered films with several forms, those within 0.1 eV of each other differed by over 0.5 eV in the vacuum's step, and by up to 1.9 eV, or 30% of an ionisation energy. One-shot gaps are wider than self-consistent ones by 10% in TiO2, 32% in CeO2, and within 5% of them in our other compounds that had both."], "members": [{"member": "HfO2", "note": "The bare film that its change counts from is only metastable, 0.06 J/m² over one that has left the phase, in r²SCAN+rVV10.", "r²SCAN+rVV10": 8.81, "one-shot HSE06": 9.56, "HSE06": 9.57}, {"member": "ZrO2", "note": "The bare film that its change counts from is only metastable, 0.03 J/m² over one that has left the phase, in r²SCAN+rVV10.", "r²SCAN+rVV10": 8.83, "one-shot HSE06": 9.58, "HSE06": 9.6}, {"member": "Hf0.5Zr0.5O2", "note": "The bare film that its change counts from is only metastable, 0.04 J/m² over one that has left the phase, in r²SCAN+rVV10.", "r²SCAN+rVV10": 8.81, "one-shot HSE06": 9.56, "HSE06": 9.57}], "agreement": {"margin": 0.05, "all methods": {"on_each_member's_sign": {"agree": 3, "disagree": 0}, "on_each_pair's_order": {"agree": 0, "disagree": 0, "too_close_to_tell": 3}}, "one-shot HSE06 against r²SCAN+rVV10": {"on_each_member's_sign": {"agree": 3, "disagree": 0}, "on_each_pair's_order": {"agree": 0, "disagree": 0, "too_close_to_tell": 3}, "mean_difference": 0.75, "mean_absolute_difference_as_percent_of_the_mean_size": 8.5, "mean_absolute_difference_in_changes_between_members_as_percent_of_their_mean_size": null}, "HSE06 against r²SCAN+rVV10": {"on_each_member's_sign": {"agree": 3, "disagree": 0}, "on_each_pair's_order": {"agree": 0, "disagree": 0, "too_close_to_tell": 3}, "mean_difference": 0.763, "mean_absolute_difference_as_percent_of_the_mean_size": 8.7, "mean_absolute_difference_in_changes_between_members_as_percent_of_their_mean_size": null}}}, {"quantity": "the energy of the change from the bare film, against free HCl at 0 K, in eV for each (HCl taken up)", "methods_and_checks": ["Single points, in VASP unless another code is named, on r²SCAN+rVV10 structures that the learned potential PET-MAD searched, at 0 K with static nuclei. One-shot HSE06 is HSE06's energy and levels on r²SCAN+rVV10's orbitals, without self-consistency. It hasn't been checked against measurements. A search with twice the effort, from another seed, found a lower form, by over 0.02 J/m², in 3 of 34 films with an ending or moved ions that keep their phase. The largest gain was 0.09 J/m², or 8% of their mean surface energy. The records give the forms so found, but a film with no such start may have missed as much."], "members": [{"member": "HfO2", "note": "The bare film that its change counts from is only metastable, 0.06 J/m² over one that has left the phase, in r²SCAN+rVV10.", "r²SCAN+rVV10": -1.552, "r²SCAN": -1.313, "PBEsol": -1.314, "LDA": -1.779, "one-shot HSE06": -1.138, "HSE06": -1.139}, {"member": "ZrO2", "note": "The bare film that its change counts from is only metastable, 0.03 J/m² over one that has left the phase, in r²SCAN+rVV10.", "r²SCAN+rVV10": -1.494, "r²SCAN": -1.265, "PBEsol": -1.268, "LDA": -1.732, "one-shot HSE06": -1.11, "HSE06": -1.114}, {"member": "Hf0.5Zr0.5O2", "note": "The bare film that its change counts from is only metastable, 0.04 J/m² over one that has left the phase, in r²SCAN+rVV10.", "r²SCAN+rVV10": -1.522, "r²SCAN": -1.288, "PBEsol": -1.291, "LDA": -1.755, "one-shot HSE06": -1.124, "HSE06": -1.126}], "agreement": {"margin": 0.03, "all methods": {"on_each_member's_sign": {"agree": 3, "disagree": 0}, "on_each_pair's_order": {"agree": 0, "disagree": 0, "too_close_to_tell": 3}}, "r²SCAN against r²SCAN+rVV10": {"on_each_member's_sign": {"agree": 3, "disagree": 0}, "on_each_pair's_order": {"agree": 1, "disagree": 0, "too_close_to_tell": 2}, "mean_difference": 0.234, "mean_absolute_difference_as_percent_of_the_mean_size": 15.4, "mean_absolute_difference_in_changes_between_members_as_percent_of_their_mean_size": 17.2}, "PBEsol against r²SCAN+rVV10": {"on_each_member's_sign": {"agree": 3, "disagree": 0}, "on_each_pair's_order": {"agree": 1, "disagree": 0, "too_close_to_tell": 2}, "mean_difference": 0.232, "mean_absolute_difference_as_percent_of_the_mean_size": 15.2, "mean_absolute_difference_in_changes_between_members_as_percent_of_their_mean_size": 20.7}, "LDA against r²SCAN+rVV10": {"on_each_member's_sign": {"agree": 3, "disagree": 0}, "on_each_pair's_order": {"agree": 1, "disagree": 0, "too_close_to_tell": 2}, "mean_difference": -0.233, "mean_absolute_difference_as_percent_of_the_mean_size": 15.3, "mean_absolute_difference_in_changes_between_members_as_percent_of_their_mean_size": 19.0}, "one-shot HSE06 against r²SCAN+rVV10": {"on_each_member's_sign": {"agree": 3, "disagree": 0}, "on_each_pair's_order": {"agree": 0, "disagree": 0, "too_close_to_tell": 3}, "mean_difference": 0.399, "mean_absolute_difference_as_percent_of_the_mean_size": 26.2, "mean_absolute_difference_in_changes_between_members_as_percent_of_their_mean_size": 51.7}, "HSE06 against r²SCAN+rVV10": {"on_each_member's_sign": {"agree": 3, "disagree": 0}, "on_each_pair's_order": {"agree": 0, "disagree": 0, "too_close_to_tell": 3}, "mean_difference": 0.396, "mean_absolute_difference_as_percent_of_the_mean_size": 26.0, "mean_absolute_difference_in_changes_between_members_as_percent_of_their_mean_size": 56.9}}}, {"quantity": "the mean surface stress, in N/m", "methods_and_checks": ["Single points, in VASP unless another code is named, on r²SCAN+rVV10 structures that the learned potential PET-MAD searched, at 0 K with static nuclei. One-shot HSE06 is HSE06's energy and levels on r²SCAN+rVV10's orbitals, without self-consistency. It hasn't been checked against measurements. A search with twice the effort, from another seed, found a lower form, by over 0.02 J/m², in 3 of 34 films with an ending or moved ions that keep their phase. The largest gain was 0.09 J/m², or 8% of their mean surface energy. The records give the forms so found, but a film with no such start may have missed as much."], "members": [{"member": "HfO2", "note": "The bare film that its change counts from is only metastable, 0.06 J/m² over one that has left the phase, in r²SCAN+rVV10.", "r²SCAN+rVV10": -4.95}, {"member": "ZrO2", "note": "The bare film that its change counts from is only metastable, 0.03 J/m² over one that has left the phase, in r²SCAN+rVV10.", "r²SCAN+rVV10": -4.6}, {"member": "Hf0.5Zr0.5O2", "note": "The bare film that its change counts from is only metastable, 0.04 J/m² over one that has left the phase, in r²SCAN+rVV10.", "r²SCAN+rVV10": -4.8}]}, {"quantity": "the polar shift in the film's middle, as a percentage of the crystal's", "methods_and_checks": ["Single points, in VASP unless another code is named, on r²SCAN+rVV10 structures that the learned potential PET-MAD searched, at 0 K with static nuclei. One-shot HSE06 is HSE06's energy and levels on r²SCAN+rVV10's orbitals, without self-consistency. It hasn't been checked against measurements. A search with twice the effort, from another seed, found a lower form, by over 0.02 J/m², in 3 of 34 films with an ending or moved ions that keep their phase. The largest gain was 0.09 J/m², or 8% of their mean surface energy. The records give the forms so found, but a film with no such start may have missed as much. With hydrogen on the faces, the levels depend on which of several nearly tied arrangements is lowest. In 33 of our first 94 watered films with several forms, those within 0.1 eV of each other differed by over 0.5 eV in the vacuum's step, and by up to 1.9 eV, or 30% of an ionisation energy."], "members": [{"member": "HfO2", "note": "The bare film that its change counts from is only metastable, 0.06 J/m² over one that has left the phase, in r²SCAN+rVV10.", "r²SCAN+rVV10": 96.0}, {"member": "ZrO2", "note": "The bare film that its change counts from is only metastable, 0.03 J/m² over one that has left the phase, in r²SCAN+rVV10.", "r²SCAN+rVV10": 94.0}, {"member": "Hf0.5Zr0.5O2", "note": "The bare film that its change counts from is only metastable, 0.04 J/m² over one that has left the phase, in r²SCAN+rVV10.", "r²SCAN+rVV10": 95.0}]}]}